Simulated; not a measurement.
{"formula": "AgGa2Al5", "space_group": "I4/mmm", "property": "electric field gradients and quadrupole couplings", "method": {"name": "r²SCAN", "program": "dft", "known_error": "In our tests on 74 crystals, 83 quadrupole couplings of various elements lay typically 10% from the measured ones, and within 25% four times in five, though small ones can be far off."}, "notes": ["The gradients are for atoms at rest. Vzz is the tensor's principal value of largest size. A coupling is the size of eQVzz/h, for the isotope's tabulated quadrupole moment Q (Stone, IAEA, INDC(NDS)-0833, 2021). A site's number counts its element's sites in the structure's order."], "caution": "Some of these results are doubtful; see the notes after them.", "values": {"sites": {"Ag": {"Vzz_1e21_V_per_m2": -1.29, "asymmetry": 0.06}, "Ga": {"Vzz_1e21_V_per_m2": 1.54, "asymmetry": 0.17, "isotope": "69Ga", "quadrupole_coupling_size_MHz": 6.35, "highest_NQR_line_MHz": 3.19}, "Al1": {"Vzz_1e21_V_per_m2": -0.63, "asymmetry": 0.0, "Vzz_axis": "along c", "isotope": "27Al", "quadrupole_coupling_size_MHz": 2.24, "highest_NQR_line_MHz": 0.671}, "Al2": {"Vzz_1e21_V_per_m2": -0.67, "asymmetry": 0.38, "Vzz_axis": "at 25° to its shortest bond (to Al)", "isotope": "27Al", "quadrupole_coupling_size_MHz": 2.38, "highest_NQR_line_MHz": 0.694}}}, "structure": {"cell": {"a": 5.713, "c": 8.007}, "sites": [["Ag", "2a", 0, 0, 0], ["Ga", "4c", 0, 0.5, 0], ["Al", "2b", 0, 0, 0.5], ["Al", "8f", 0.25, 0.25, 0.25]], "relaxed_in": "r²SCAN", "starting_structure": "a calculated one from the Alexandria database"}, "ground_state": {"method": "r²SCAN", "program": "dft", "energy_above_hull_meV_per_atom": 82, "magnetic_order": "none"}, "notes_on_the_results": {"notes": ["By Löwdin's projections, Al1's p orbital along the axis of Vzz holds 0.68 electrons, and the two across it 0.63 each on average; Al2's p orbital along the axis of Vzz holds 0.69 electrons, and the two across it 0.67 each on average. These counts move charge from anions to cations, so they compare only between sites with like neighbours, and to about 0.03 electron. In our tests an imbalance of under 0.2 electron followed the gradient poorly.", "At Ag and Ga, a coarser mesh of k-points may change the gradient by up to a quarter, or by 0.04 × 10²¹ V/m² where it is small.", "The remaining notes are on the crystal's structure and ground state.", "The crystal's relaxation began in space group C2/m with 8 atoms in the primitive cell, and ended within 0.03 Å of the higher symmetry of space group I4/mmm."]}, "run_times": {"this_property": ["r²SCAN single point with electric field gradients, 2 runs (8 atoms): 10 s (11×11×11 k-mesh) and 21 s (2,800 k-points) on 16 vCPUs (AMD EPYC).", "r²SCAN single point (8 atoms, 9×9×9 k-mesh): 9 s on 16 vCPUs (AMD EPYC).", "Together these used 11 vCPU-minutes."]}}